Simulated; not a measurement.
{"formula": "Ba3TiNb2O9", "space_group": "P-3m1", "property": "a calculation that gave no result", "of": {"calculation": "small strains"}, "method": {"name": "small strains, for the crystal as relaxed in r²SCAN+U (U = 1.4 eV on Ti)", "program": "The DFT code for the ground state"}, "notes": ["The remaining notes are on the crystal's structure and ground state.", "r²SCAN+U can choose the wrong magnetic order, or give one to a crystal that really has none."], "caution": "The crystal's structure or ground state is in some doubt; see the notes after the results.", "structure": {"cell": {"a": 5.754, "c": 7.051}, "sites": [["Ba", "1a", 0, 0, 0], ["Ba", "2d", "1/3", "2/3", 0.3358], ["Ti", "1b", 0, 0, 0.5], ["Nb", "2d", "1/3", "2/3", 0.8284], ["O", "3e", 0.5, 0, 0], ["O", "6i", 0.1664, 0.8336, 0.6663]], "relaxed_in": "r²SCAN+U (U = 1.4 eV on Ti)", "starting_structure": "a calculated one from the Alexandria database"}, "ground_state": {"method": "r²SCAN+U", "program": "dft", "energy_above_hull_meV_per_atom": 0, "magnetic_order": "antiferromagnetic", "kind_of_order_is_decided_in_this_method": false}, "notes_on_the_results": {"notes": ["A strained cell's electrons did not reach self-consistency.", "The remaining notes are on the crystal's structure and ground state.", "The magnetic order is undecided, since the lowest states are too close to rank with confidence.", "The ground state's Fermi level lies about 0.8 eV above a gap of about 2.7 eV, with 4 electrons between them for every 30 atoms.", "The crystal comes out as a metal with its U, which suits insulators: a U favours moments, and an order of charges or orbitals that would open a gap can be missed."]}, "run_times": {"this_calculation": ["r²SCAN+U relaxation in a fixed cell for the elastic constants, 5 runs (30 atoms, 280 k-points, spin-polarised): from 24 min (7 steps) to 62 min (10 steps) on 16 vCPUs, summing to 2.9 h.", "r²SCAN+U relaxation in a fixed cell for the elastic constants, with its SCF unconverged, 4 runs (30 atoms, 280 k-points, spin-polarised): 17 to 37 min each on 16 vCPUs (AMD EPYC), summing to 1.7 h.", "Together these used 72 vCPU-hours."]}}